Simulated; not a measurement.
{"formula": "Sr8Zn2In", "space_group": "C2/m", "property": "magnetic ground state among collinear orders", "method": {"name": "r²SCAN", "program": "dft", "known_error": "On metals with no moment on V to Ni or in an f shell in our tests, it told rightly whether a magnet has a net moment or is an antiferromagnet in 4 of 7, gave moments to 7 of 18 that have no magnetic order, and made weak magnets' moments several times too large. Its competing phases and elements may have used any of our builds. Put on one zero, their energies agreed within 0.13 meV per atom in nine of ten, but about one magnetic run in fifty ended in another state."}, "notes": ["The moments are spins alone, and a site's is that within a sphere whose radius is about 0.4 of its atom's shortest bond.", "r²SCAN can give a metal moments that are too large, or that the real one lacks, and can choose the wrong order."], "caution": "Some of these results are doubtful; see the notes after them.", "structure": {"cell": {"a": 10.195, "b": 14.996, "c": 6.146, "beta": 104.62}, "sites": [["Sr", "4g", 0, 0.2381, 0], ["Sr", "4i", 0.3704, 0, 0.1923], ["Sr", "8j", 0.193, 0.1296, 0.5874], ["Zn", "4h", 0, 0.3166, 0.5], ["In", "2a", 0, 0, 0]], "relaxed_in": "r²SCAN", "starting_structure": "a calculated one from the Alexandria database"}, "values": {"magnetic_order": "ferromagnetic", "kind_of_order_is_decided_in_this_method": true, "net_moment_μB_per_formula_unit": 0.83, "magnetisation_T": 0.021, "site_moments_μB": {"Zn": 0.26, "In": 0.15}, "spin_polarisation_at_fermi_level_percent": -57, "list_of_orders": [{"order": "parallel spins", "energy_meV_per_magnetic_atom": 0}, {"order": "spins opposed in none of the Zn–Zn pairs at 5.47 Å and all at 6.15 Å", "energy_meV_per_magnetic_atom": 4.1}, {"order": "spins opposed in half of the Zn–Zn pairs at 5.47 Å and none at 6.15 Å", "energy_meV_per_magnetic_atom": 6.8}, {"order": "spins opposed in 1/4 of the Zn–Zn pairs at 5.47 Å and all at 6.15 Å (0.2 μB on only half of the Zn)", "energy_meV_per_magnetic_atom": 16.4}, {"order": "spins opposed in all of the Zn–Zn pairs at 5.47 Å and none at 6.15 Å", "energy_meV_per_magnetic_atom": 27}]}, "ground_state": {"method": "r²SCAN", "program": "dft", "energy_above_hull_meV_per_atom": 77}, "notes_on_the_results": {"notes": ["By their coarse meshes of k-points, the list's energies can be several meV off.", "The polarisation is averaged over about 0.1 eV, and is negative since it favours the minority spin.", "This is the lowest state found from 14 collinear starts. The list's distances and energies, per Zn, are from rougher runs with fewer k-points, on the structure relaxed from parallel spins. With the two compared states relaxed and with the full k-points, the best other state lies 6.2 meV per Zn higher. The list leaves out further states, from +16.7 up."]}}